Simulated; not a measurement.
{"material": "amorphous C₅₃Si₄₇ at 2.563 g/cm³", "family": "covalent amorphous films", "design": {"base": "Si", "second": "C", "second_percent": 53, "third": null, "third_percent": 0, "fourth": null, "fourth_percent": 0, "packing": 98}, "nominal_atomic_percent": {"C": 53.0, "Si": 47.0}, "method": "One cell of this glass, which learned potentials quenched from the melt and DFT then relaxed. One cell's values scatter about the glass's. Springs hindered gas molecules from forming while it was hot, and where there is Si they also hinder any O from bonding to C or H. The density is an input. So fast a quench leaves far more dangling bonds than a real film has, and the composition may really crystallise or unmix. VASP then calculated the cells in r²SCAN+rVV10 at one k-point, without spin. A cell counts as relaxed if no force is over 0.15 eV/Å. A learned potential proposes how the ions follow a strain or a field, and directions in which it slides are pinned. That can leave one cell's modulus a fifth too high. The moduli are Voigt's averages, an upper bound. Neighbours are counted within 0.4 Å of the sum of their covalent radii but not across four-membered rings, and their means are over the atoms other than hydrogen. The mean bond length averages each kind of bond's median, and leaves out bonds to hydrogen. The formation energy is from the elements' crystals and molecules, whose runs had their own cutoff and k-meshes, with no correction. The electrons' responses are plain r²SCAN's. The spectrum is of independent electrons on a finer mesh, with the empty bands raised by HSE06's shift. The index is at 633 nm, from ε∞ in a finite field, with that spectrum's dispersion. A defect's absorption can pull a cell's index below √ε∞.", "check_against_measurements": {"summary": "Against measurements on deposited films, at their measured densities, this method's mean error, and its root-mean-square error in a change, were: Young's modulus 15% high and 31% (9 cases, and 4 with no value); index 31% high and 76% (10 cases, and 7 with no value); dielectric constant κ 4% low and 23% (13 cases, and 1 with no value). Over amorphous materials of all sorts, they were 1% high and 2% for 50 bond lengths, and 1% high and 13% for 53 coordination numbers. The index did no better than predicting no change. No formation energy or thermal conductivity was compared.", "properties": {"Young's modulus": {"bar": "missed, with an error in a change of 31%, against a bar of 22% and 143% for predicting no change", "least_change_taken_as_resolved": "37%"}, "dielectric constant κ": {"bar": "missed, with an error in a change of 23%, against a bar of 15% and 40% for predicting no change", "least_change_taken_as_resolved": "27%"}, "mean bond length": {"bar": "missed, with an error in a change of 2.7% among films, against a bar of 2% and 22% for predicting no change", "least_change_taken_as_resolved": "4%"}, "mean coordination number": {"bar": "missed, with an error in a change of 13% (15% among films), against a bar of 10% and 69% for predicting no change", "least_change_taken_as_resolved": "17%"}}, "failed": {"refractive index": "an error in a change of 76%, against a bar of 3.5% and 18% for predicting no change"}}, "atoms_in_the_cell": {"C": 53, "Si": 47}, "density_g_per_cm3": 2.563, "youngs_modulus_gpa": 236.442, "mean_coordination": 3.88, "mean_bond_length_angstrom": 1.927, "formation_energy_ev_per_atom": 0.245, "pressure_gpa": -15.222, "bulk_modulus_gpa": 100.472, "shear_modulus_gpa": 106.719, "hse06_gap_between_levels_at_gamma_ev": 0.221, "failures": ["It gave no response to a field. Its gap in r²SCAN is under 0.25 eV, which is too narrow for a finite field."], "structure_from_the_learned_potential": {"cubic_cell_side_angstrom": 10.823, "positions_angstrom": {"C": [[5.739, 2.11, 1.787], [9.462, 0.933, 8.941], [1.445, 3.484, 8.372], [2.267, 9.147, 10.62], [7.068, 7.577, 1.691], [7.89, 6.776, 9.032], [5.86, 6.719, 6.924], [4.276, 2.288, 7.552], [10.268, 8.999, 8.816], [10.44, 10.375, 6.394], [2.116, 7.669, 10.474], [8.086, 3.002, 3.916], [7.92, 1.818, 6.872], [8.741, 9.895, 2.623], [2.552, 9.911, 9.481], [0.11, 10.395, 0.915], [3.652, 2.724, 10.216], [2.218, 8.169, 7.344], [8.442, 4.915, 6.404], [1.616, 8.933, 4.273], [5.907, 10.133, 1.651], [4.528, 10.069, 6.78], [3.625, 6.639, 4.516], [2.187, 8.89, 3.034], [9.942, 7.218, 0.649], [3.68, 3.429, 5.48], [10.667, 2.692, 6.023], [1.437, 6.217, 2.477], [7.336, 9.633, 7.528], [0.063, 1.003, 3.542], [4.224, 3.589, 6.787], [6.689, 1.381, 9.709], [5.841, 0.681, 4.798], [3.215, 2.113, 5.073], [0.799, 5.77, 5.621], [4.412, 6.95, 1.394], [6.707, 8.488, 4.545], [1.654, 0.154, 8.978], [3.46, 5.714, 9.002], [0.161, 3.905, 3.186], [5.982, 5.406, 3.935], [5.049, 8.262, 9.632], [8.94, 3.828, 9.366], [8.985, 6.137, 3.604], [1.146, 4.716, 0.101], [3.108, 3.607, 2.57], [8.461, 1.68, 1.09], [9.064, 7.553, 6.356], [3.187, 0.805, 2.147], [9.697, 9.072, 3.561], [6.268, 4.177, 8.712], [0.024, 6.097, 8.564], [7.349, 4.885, 1.117]], "Si": [[6.684, 0.866, 0.718], [0.928, 6.545, 0.729], [3.89, 6.947, 10.369], [3.772, 9.179, 8.191], [7.595, 0.534, 8.286], [10.151, 6.061, 6.73], [0.006, 4.376, 9.374], [7.062, 9.133, 2.748], [7.711, 6.43, 7.119], [3.025, 7.181, 2.773], [1.844, 6.889, 8.684], [9.689, 7.345, 9.523], [5.302, 2.577, 9.145], [8.524, 6.379, 1.704], [8.585, 2.122, 10.075], [1.992, 10.133, 1.516], [6.031, 6.051, 2.069], [9.871, 1.341, 7.022], [7.515, 5.016, 9.925], [0.894, 9.589, 7.659], [1.468, 4.356, 2.019], [10.002, 8.874, 1.644], [7.932, 3.623, 7.659], [8.667, 7.785, 4.546], [10.692, 10.604, 9.788], [5.518, 6.966, 5.005], [2.585, 4.253, 9.743], [4.052, 4.702, 4.097], [5.603, 8.454, 0.748], [7.863, 4.813, 4.492], [0.089, 10.168, 4.541], [10.24, 2.626, 4.196], [7.431, 3.044, 2.032], [5.073, 0.601, 2.791], [4.928, 5.157, 7.761], [4.292, 0.955, 6.147], [3.933, 2.454, 1.288], [2.542, 1.935, 8.691], [9.182, 9.173, 7.241], [2.367, 1.966, 3.429], [6.457, 8.009, 8.466], [2.119, 7.363, 5.529], [6.146, 9.827, 5.901], [0.11, 5.605, 3.775], [7.211, 1.853, 5.12], [9.741, 0.6, 2.031], [1.051, 3.857, 6.53]]}}, "structure_relaxed_by_dft": {"cubic_cell_side_angstrom": 10.823, "positions_angstrom": {"C": [[5.742, 2.124, 1.79], [9.453, 0.934, 8.936], [1.444, 3.474, 8.384], [2.28, 9.145, 10.661], [7.087, 7.603, 1.697], [7.886, 6.772, 9.026], [5.854, 6.725, 6.923], [4.25, 2.299, 7.568], [10.269, 8.989, 8.812], [10.436, 10.377, 6.389], [2.12, 7.655, 10.466], [8.095, 2.987, 3.921], [7.905, 1.811, 6.871], [8.749, 9.949, 2.665], [2.585, 9.91, 9.512], [0.108, 10.415, 0.901], [3.649, 2.724, 10.221], [2.227, 8.157, 7.336], [8.448, 4.909, 6.402], [1.628, 8.932, 4.284], [5.898, 10.138, 1.648], [4.529, 10.09, 6.817], [3.634, 6.636, 4.514], [2.198, 8.894, 3.031], [9.952, 7.229, 0.644], [3.692, 3.429, 5.451], [10.653, 2.694, 6.037], [1.425, 6.216, 2.483], [7.325, 9.627, 7.531], [0.166, 1.027, 3.535], [4.242, 3.57, 6.768], [6.688, 1.381, 9.716], [5.806, 0.69, 4.788], [3.23, 2.122, 5.047], [0.803, 5.762, 5.613], [4.423, 6.932, 1.392], [6.706, 8.5, 4.544], [1.663, 0.145, 8.986], [3.46, 5.71, 8.972], [0.135, 3.903, 3.169], [5.997, 5.401, 3.935], [5.046, 8.268, 9.633], [8.937, 3.83, 9.367], [8.989, 6.142, 3.61], [1.15, 4.722, 0.103], [3.099, 3.601, 2.572], [8.469, 1.685, 1.09], [9.054, 7.553, 6.353], [3.178, 0.802, 2.14], [9.707, 9.063, 3.551], [6.268, 4.178, 8.713], [0.017, 6.083, 8.554], [7.357, 4.898, 1.119]], "Si": [[6.683, 0.873, 0.725], [0.932, 6.545, 0.729], [3.898, 6.932, 10.361], [3.757, 9.148, 8.206], [7.584, 0.528, 8.289], [10.144, 6.049, 6.72], [0.006, 4.362, 9.375], [7.075, 9.162, 2.756], [7.707, 6.421, 7.113], [3.017, 7.175, 2.77], [1.834, 6.875, 8.672], [9.69, 7.333, 9.518], [5.304, 2.588, 9.159], [8.534, 6.392, 1.71], [8.573, 2.124, 10.078], [1.989, 10.133, 1.518], [6.043, 6.063, 2.073], [9.863, 1.331, 7.037], [7.512, 5.026, 9.931], [0.884, 9.579, 7.66], [1.467, 4.367, 2.02], [9.993, 8.9, 1.646], [7.939, 3.615, 7.668], [8.659, 7.782, 4.536], [10.68, 10.6, 9.791], [5.513, 6.962, 4.994], [2.588, 4.259, 9.739], [4.049, 4.711, 4.064], [5.605, 8.447, 0.768], [7.873, 4.812, 4.489], [0.128, 10.15, 4.529], [10.237, 2.632, 4.2], [7.433, 3.05, 2.029], [5.06, 0.61, 2.783], [4.945, 5.167, 7.759], [4.324, 0.941, 6.134], [3.93, 2.449, 1.293], [2.542, 1.928, 8.708], [9.18, 9.17, 7.245], [2.273, 1.93, 3.404], [6.456, 7.999, 8.464], [2.115, 7.352, 5.522], [6.154, 9.822, 5.917], [0.091, 5.611, 3.77], [7.195, 1.866, 5.122], [9.765, 0.621, 2.035], [1.016, 3.887, 6.556]]}}, "run_times": ["melt and quenches on learned NEPs in LAMMPS, and an anneal on PET-MAD-S 1.6, 6 runs (100 atoms): 4,568 to 5,388 s each on 4 vCPUs (AMD EPYC).", "r²SCAN+rVV10 relaxation in VASP, 6 runs (100 atoms): 405 to 756 s each on 16 vCPUs (AMD EPYC).", "a step, with no result, 4 runs: 46 to 3,781 s each on 16 vCPUs (AMD EPYC, Intel Xeon).", "r²SCAN+rVV10 elastic constants in VASP, 6 runs (100 atoms): 472 to 1,741 s each on 16 vCPUs (AMD EPYC, Intel Xeon).", "HSE06 levels in VASP, 4 runs (100 atoms): 75 to 651 s each on 16 vCPUs (AMD EPYC, Intel Xeon).", "r²SCAN optical spectrum in VASP, 4 runs (100 atoms): 345 to 485 s each on 16 vCPUs (AMD EPYC, Intel Xeon)."]}